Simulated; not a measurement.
{"film": "amorphous In–Ga–Zn oxide (In:Ga:Zn = 1:1:2)", "defect": "one H in an oxygen vacancy", "method": "Plane-wave PAW DFT in VASP 6.6.1, with the potentials In_d, Ga_d_GW, Zn, O and H, at 450 eV, in a periodic amorphous cell of about 72 metal atoms, made self-consistent at the one k-point (¼, ¼, ¼). Each run begins with a rough one in PBEsol, which in a charged cell gives a BRMIX warning, as it starts from neutral atoms. Every run is a single point at a structure that r²SCAN relaxed in our DFT code, in a cell that a learned potential had quenched. A defect's structure is a minimum from a search about one site. It needn't be the lowest there, nor its charge the stable one. The cell has one defect for about 100 O, and a uniform background cancels any charge. Its O are matched to the perfect film's by the least movement, which also names any vacant site, and a distance from the defect is from the nearest of that site and its H. r²SCAN and LAK are meta-GGAs, and HSE06 is a screened hybrid. A shift is a core electron's binding energy, as XPS sees it, less its element's mean in the perfect cell. An initial-state shift has no hole, and is that of the depth of r²SCAN's 1s level, for the metals too. A shift with the hole comes from the cost in total energy of taking an electron from one atom's O 1s, In 3d, Ga 2p or Zn 2p shell and out of the cell, while the valence electrons relax, without spin, and the atoms and the other core electrons are held. That cost less the 1s level's depth is set against its mean over eight O, or two atoms of that metal, drawn at random from the perfect cell, and the difference is added to the initial-state shift. A defect's cell is aligned with the perfect one on the levels of the half of the atoms that lie furthest from the defect. The atoms described are any hydroxyl's O, the nearest metal to any H on metal and, where electrons are trapped, the nearby metal or pair of metals whose spheres gain most s electrons in r²SCAN. Beside an H, those must also match the metals that hold the electrons in our DFT code. If that leaves no O or no metal, the most changed one is added, which is that within 4 Å whose 1s level the defect moves most, up or down. In, Ga and Zn count as bonded to O within 2.65, 2.35 and 2.5 Å, and to H within 2.45, 2.2 and 2.25, and H to O within 1.3.", "film's_making": "The film is modelled by 8 cubic, periodic and stoichiometric cells of 162 atoms, with no surface and no hydrogen of their own. A learned potential cooled each from a melt, at 30 K/ps from 1,900 to 700 K, at no pressure. Most compositions were cooled more slowly, but those like this one then tend to crystallise. r²SCAN relaxed the cells to zero pressure, though a cube keeps a shear stress of about 1 GPa, and aged them: it put a vacancy (neutral, and +2) or a proton at each O, or a hydride beside each metal atom, relaxed, undid that and relaxed again, and kept any form that was over 0.04 eV lower with no O–O or metal–metal bond. A wider search can still find lower ones. A sputtered or ALD film isn't made so, and its structure may differ.", "known_errors": "An initial-state shift can have the wrong sign beside a defect: in our first 450 or so defects, r²SCAN's hole added 0.4 to 1.0 eV at a hydroxyl, and took 0.3 to 1.0 eV from a metal with trapped electrons, 0.2 ± 0.1 from a hydride's metal and 0.1 ± 0.2 from an O beside a vacancy. Beside a charged defect that was alone, with no free carriers, the shifts would be roughly 0.2 eV higher for each positive charge and lower for each negative one, which can be 100% of them, and that isn't added. The few drawn atoms leave the zero of the shifts with a hole unsure by about 0.04 eV, or 8% of a shift of 0.5 eV. In five defects' cells, a cutoff of 600 eV or four k-points moved r²SCAN's shifts by at most 0.01 eV, or 2% of their mean size. Between gases, such shifts were within about 5% of those of PySCF with all electrons, though each metal had only two or three gases. No larger cell was tried, and no second code has repeated a film.", "lab_check": "Against hydroxyls' measured O 1s shifts in eight crystalline hydroxides and oxyhydroxides, r²SCAN's were 14% (0.16 eV) off on average, mostly too small, which passes our bar of 25%. LAK's and HSE06's were 12% off. In amorphous InGaZnO₄, ZnGa₂O₄ and ZnAl₂O₄, seven separations of O 1s from a metal's line, less the same in that metal's own oxide, were 92% (0.23 eV) off in r²SCAN, which misses that bar, though the sources themselves scatter by 0.1 to 0.3 eV. The shifts of metal–metal bonds in GaSe and InSe had the right sign and were 33% too small, but are too few for a test. No shift at a vacancy or a hydride was checked.", "series": "XPS shifts: single H atoms in oxygen vacancies in amorphous In–Ga–Zn oxide (In:Ga:Zn = 1:1:2)", "cell": {"name": "cell 5, site 118", "atoms_with_no_defect": "In18 Ga18 Zn36 O90", "side_Å": 12.83, "film's_density_g/cm³": 5.67}, "charge": "+1", "hydrogen_is": "H on metal", "metals_about_the_vacant_site_in_the_perfect_film": "InGaZn", "atoms_within_4_Å_of_the_defect_or_described_below,_by_their_numbers_in_this_cell,_xyz_in_Å": "the vacant site: -0.30 -0.22 0.78; H 161: 0.00 0.00 0.00; Ga 22: -0.73 1.34 0.50; In 0: -0.52 -2.03 -0.21; O 145: -1.34 1.37 2.22; Zn 61: -1.95 -0.62 2.48; O 128: 0.82 -2.37 1.33; O 89: -2.30 -1.88 1.01; O 124: -2.54 1.23 -0.16; O 122: -1.76 -1.38 -1.76; O 111: 0.15 2.95 0.35; O 74: 1.96 1.39 2.01; O 149: -0.64 -0.76 3.87; O 160: 2.52 1.45 -1.35; Zn 41: -3.14 -0.63 -0.71; Ga 23: 2.95 1.30 0.46; Zn 47: 0.79 -2.01 3.28; O 101: -3.66 0.26 2.50; In 1: -0.63 1.42 4.21; O 117: 0.50 -2.14 -3.17; Zn 46: 1.15 3.21 2.01; O 80: 3.93 -0.23 0.14", "atoms": [{"line": "O 1s of atom 89", "is": "the most changed O within 4 Å", "neighbours_(and_how_many_O_each_metal_has)": "Ga at 1.88 Å (4 O), Zn at 1.96 Å (4 O), In at 2.16 Å (4 O), Zn at 2.28 Å (4 O)", "from_the_defect_Å": 2.61, "in_the_perfect_film": "Ga at 1.83 Å (4 O), Zn at 2.01 Å (5 O), In at 2.20 Å (5 O), Zn at 2.22 Å (4 O)", "moved_from_there_Å": 0.18, "initial-state_shift_in_r²SCAN_eV": 0.82, "of_which_the_change_from_the_perfect_film_eV": 0.57, "shift_with_the_hole_eV": {"r²SCAN": 0.78, "LAK": 0.79, "HSE06": 0.81}}, {"line": "Ga 2p of atom 22", "is": "the nearest metal to an H on metal", "neighbours": "O at 1.83, 1.84 and 1.92 Å; H at 1.60 Å; nearest metal Ga at 2.97 Å", "from_the_defect_Å": 1.6, "in_the_perfect_film": "O at 1.78, 1.84, 1.87 and 1.93 Å; nearest metal Zn at 2.79 Å", "moved_from_there_Å": 0.22, "initial-state_shift_in_r²SCAN_eV": 0.47, "of_which_the_change_from_the_perfect_film_eV": 0.66, "shift_with_the_hole_eV": {"r²SCAN": 0.27, "LAK": 0.27, "HSE06": 0.24}}], "other_atoms_within_4_Å": {"columns": "the atom (and its neighbours), its distance from the defect in Å, its initial-state shift in r²SCAN, and the change in that from the perfect film, in eV", "rows": ["In 0 (4 O and 1 H, was 5 O) 2.07 0.75 0.80", "O 145 (In2GaZn) 2.39 -0.20 0.51", "Zn 61 (4 O, was 5 O) 2.40 0.36 0.49", "O 128 (InGaZn) 2.49 0.18 0.51", "O 124 (In2GaZn) 2.82 0.43 0.17", "O 122 (InGaZn) 2.85 0.09 0.36", "O 111 (Ga2Zn) 2.97 0.19 0.02", "O 74 (GaZn2) 3.03 -0.16 0.12", "O 149 (In2Zn2) 3.16 0.00 0.10", "O 160 (InGaZn) 3.20 -0.28 -0.02", "Zn 41 (4 O) 3.23 0.39 0.16", "Ga 23 (4 O) 3.25 -0.33 -0.04", "Zn 47 (4 O) 3.26 -0.32 0.05", "O 101 (In3Zn) 3.81 -0.02 0.18", "In 1 (5 O) 3.82 0.22 0.12", "O 117 (InGaZn) 3.86 -0.09 0.07", "Zn 46 (4 O) 3.92 0.02 0.06", "O 80 (GaZn2) 3.94 -0.54 -0.03"]}, "initial-state_shifts_in_r²SCAN_of_the_cell's_89_O": {"mean_change_from_the_perfect_film_of_the_12_within_4_Å_eV": 0.21, "greatest_eV": {"here": 0.82, "at_the_same_sites_in_the_perfect_film": 0.72}, "number_over_+0.8_eV": {"here": 1, "at_the_same_sites_in_the_perfect_film": 0}}, "rough_addition_to_the_shifts_beside_the_defect_if_it_were_alone,_with_no_background_or_free_carriers,_as_a_point_charge_in_the_film's_calculated_static_permittivity_eV": 0.23, "mean_seconds_for_one_hole_on_16_vCPUs,_with_the_last_two_starting_from_r²SCAN's_orbitals": {"the start in PBEsol": 255, "r²SCAN": 414, "LAK": 436, "HSE06": 2596}, "run_times": ["r²SCAN ground state, with core levels and field gradients, in VASP, 2 runs (162 atoms): 559 to 778 s each on 16 vCPUs (AMD EPYC).", "single points with a core hole in r²SCAN, then LAK, then HSE06, in VASP, 2 runs (162 atoms): 3,611 to 3,798 s each on 16 vCPUs (AMD EPYC).", "LAK ground state, with core levels and field gradients, in VASP (162 atoms): 838 s on 16 vCPUs (AMD EPYC).", "HSE06 ground state, with core levels and field gradients, in VASP (162 atoms): 2,247 s on 16 vCPUs (Intel Xeon)."]}